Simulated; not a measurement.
{"formula": "LiSb4F13", "space_group": "I-4", "property": "refractive index and optical absorption", "method": {"name": "r²SCAN by independent particles, moved to HSE06's gap, without excitons, local fields, phonons or spin–orbit coupling", "program": "dft", "known_error": "In our tests on 54 crystals with direct gaps over 1.2 eV, it missed the refractive index measured below the gap by 3% on average, while Abbe numbers were about a quarter too high, and absorption near the edge was often only half the measured."}, "notes": ["If p, d or f levels of Sb form a band edge, spin–orbit coupling mixes them, which can brighten a weak or forbidden transition, though not one that parity forbids.", "The onsets rest on HSE06's gap, which is too narrow in such halides, and leave out excitons, which lower a real edge and so take back part of that error. In our tests on five, that gap lay from 1.5 eV under the measured edge of absorption to 0.3 above it.", "Coordinates of k are in the reciprocal axes of the conventional cell.", "The remaining notes are on the crystal's structure and ground state.", "The gap of a halide in r²SCAN is typically 25 to 35% too narrow, by our tests."], "caution": "Some of these results are doubtful; see the notes after them.", "values": {"refractive_index_at_long_wavelengths": 1.68, "electronic_permittivity": 2.82, "refractive_index_at_589_nm": 1.71, "refractive_index_at_589_nm_by_polarisation": {"across c": 1.7, "along c": 1.73}, "birefringence_at_long_wavelengths": 0.028, "birefringence_at_589_nm": 0.031, "abbe_number": 38, "onset_of_direct_absorption_at_1_per_μm_eV": 6.23, "onset_above_band_gap_eV": 0.16, "onset_of_direct_absorption_at_10_per_μm_eV": 6.44, "direct_absorption_at_589_nm_per_μm": 0, "efficiency_of_an_ideal_solar_cell_0.5_μm_thick_by_direct_absorption_percent": 0.0}, "structure": {"cell": {"a": 9.762, "c": 5.544}, "sites": [["Li", "2a", 0, 0, 0], ["Sb", "8g", 0.0301, 0.2841, 0.4957], ["F", "2c", 0, 0.5, 0.25], ["F", "8g", 0.0553, 0.8595, 0.7077], ["F", "8g", 0.106, 0.3711, 0.8932], ["F", "8g", 0.0949, 0.7847, 0.247]], "relaxed_in": "r²SCAN", "starting_structure": "a guess, made by putting other elements into another crystal's structure, and relaxing or resizing it with learned potentials"}, "ground_state": {"method": "r²SCAN", "program": "dft", "energy_above_hull_meV_per_atom": 34, "magnetic_order": "none"}, "notes_on_the_results": {"notes": ["Every transition is moved up by 0.86 eV, which makes the least direct gap 6.21 eV, as in HSE06. The band gap in HSE06 is 6.08 eV, and without phonons nothing is absorbed between the two.", "The transition across r²SCAN's least direct gap, at a point near k = (0, 0, 0.42), is weak: its Kane energy 2|p|²/m is 0.15 eV, as a mean over polarisations (0.00 across c and 0.46 along c). The first transition at that point whose mean Kane energy is 1 eV or more lies 0.28 eV higher.", "The polarisations' onsets lie close together: their spread, from where one reaches 1 per μm to where all do, is 0.04 eV.", "Up to 13 eV, the mean ε₂, smoothed by 0.1 eV, has peaks of 5.2 at 7.2 eV and 3.4 at 9.4 eV.", "Spin–orbit coupling, which is left out, narrows the least direct gap by 0.06 eV, and may move the onsets by as much."]}, "run_times": {"this_property": ["HSE06 single point with band energies (18 atoms, 24 k-points, bands at 3 k-points): 21 s on 16 vCPUs (Intel Xeon).", "r²SCAN single point with independent-particle optics (18 atoms, 81 k-points, 133 bands, k·p interpolation between the k-points): 59 s on 4 vCPUs (Intel Xeon).", "r²SCAN single point with independent-particle optics (18 atoms, 81 k-points, 1 k-point for the optics, 36 empty bands): 33 s on 4 vCPUs (Intel Xeon).", "Together these used 12 vCPU-minutes."]}}